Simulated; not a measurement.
{"formula": "BaPd2In2Ga", "space_group": "P4/mmm", "property": "orbital make-up of the electronic states", "method": {"name": "r²SCAN, with Löwdin's projections of the states", "program": "our DFT code", "known_error": "In our tests on 61 crystals, our DFT code and VASP agreed within 0.05 eV on a centre and 1 point on a share nine times in ten, but another choice of orbitals often changes a share by 10 to 60% of itself, and typically moves a centre by 0.1 eV, or by 0.3 for an early metal's d and 0.7 for a metal's p."}, "notes": ["Our DFT code projects the states on free atoms' orbitals, made orthogonal by Löwdin's method, and our own script averages over energy, so counts and shares are approximate.", "A shell's centre is the mean energy of the middle 80% of its filled states, over all its element's atoms, and its marks are the means around their 10% and 90% points. Its count includes its share of the bonds, so a formally empty shell has one too.", "Energies are from the Fermi level, and states are counted down to −12 eV, or −17 for Ba 5p, In 5s, In 5p, Ga 4s and Ga 4p. A shell may have gaps between its marks, so its centre is a mean and needn't be a level. Weight in a distant band can pull a mark far out, and the centre too.", "Densities of states are of both spins, and are converged to about 5%, except beside narrow peaks and in dips. Those at the Fermi level are averaged over about 0.1 eV, so beside a steep edge they take in its tail.", "The rest of the states lies in shells that aren't named, such as most elements' outer s, or in no orbital, as between the atoms. Most metals' empty p shells aren't projected on, so their neighbours' counts and shares take in part of that weight.", "The empty d shell of Ba is projected on for the shares, and not for the counts.", "The d shell of Ba is wide enough to take in part of the neighbours' states, so its weight at the Fermi level can be too high.", "These states are calculated without spin–orbit coupling, which would split Ba 5p and In 5p."], "values": {"filled_shells": {"Ba 5p": {"electrons_per_atom": 5.9, "centre_eV": -14.0, "lower_mark_eV": -14.1, "upper_mark_eV": -13.6}, "Pd 4d": {"electrons_per_atom": 9.3, "centre_eV": -3.28, "lower_mark_eV": -4.7, "upper_mark_eV": -2.1}, "In 5s": {"electrons_per_atom": 1.3, "centre_eV": -5.41, "lower_mark_eV": -7.3, "upper_mark_eV": -1.8}, "In 5p": {"electrons_per_atom": 2.2, "centre_eV": -2.3, "lower_mark_eV": -6.5, "upper_mark_eV": -0.3}, "Ga 4s": {"electrons_per_atom": 1.3, "centre_eV": -6.64, "lower_mark_eV": -8.5, "upper_mark_eV": -2.0}, "Ga 4p": {"electrons_per_atom": 2.2, "centre_eV": -3.01, "lower_mark_eV": -6.8, "upper_mark_eV": -0.6}}, "states_at_the_fermi_level_per_eV_per_atom": 0.37, "mean_states_per_eV_per_atom_in_ranges_from_the_fermi_level": {"−1.5 to 0 eV": 0.54, "−0.3 to 0 eV": 0.39, "0 to 0.3 eV": 0.4, "0 to 1.5 eV": 0.39}, "shares_at_the_fermi_level_percent": {"In 5p": 43, "Ba 5d": 21, "Pd 4d": 15, "Ga 4p": 8, "In 5s": 4, "Ga 4s": 3, "the rest": 6}, "states_at_the_fermi_level_per_eV_per_atom_of_its_element": {"Ba 5d": 0.47, "Pd 4d": 0.16, "In 5s": 0.039, "In 5p": 0.48, "Ga 4s": 0.062, "Ga 4p": 0.18}}, "structure": {"cell": {"a": 4.783, "c": 6.389}, "sites": [["Ba", "1a", 0, 0, 0], ["Pd", "2e", 0, 0.5, 0.5], ["In", "2h", 0.5, 0.5, 0.2558], ["Ga", "1b", 0, 0, 0.5]], "relaxed_in": "r²SCAN", "starting_structure": "a calculated one from the Alexandria database"}, "ground_state": {"method": "r²SCAN", "program": "our DFT code", "energy_above_hull_meV_per_atom": 98, "magnetic_order": "none"}, "notes_on_the_results": {"notes": ["Within 1.5 eV of the Fermi level the density of states, per eV and atom and averaged over about 0.1 eV, is highest (0.71) at −1.30 eV. It stays above half of that from −1.48 to +0.62 eV. Within 1.5 eV of the Fermi level it is lowest (0.28) at +1.00 eV."]}, "run_times": {"this_property": ["Our DFT code, r²SCAN single point with density of states, 2 runs (6 atoms, 384 k-points, 2,156-point k-mesh for the density of states): 59 to 76 s each on 4 vCPUs (Intel Xeon).", "Of these, the runs added for the analysis of the shells (methods run: r²SCAN) used 5.1 vCPU-minutes.", "Of these, the runs added for the analysis of the Fermi level (methods run: r²SCAN) used 3.9 vCPU-minutes.", "A calculation may also rest on runs that weren't added for it."]}}